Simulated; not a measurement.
{"formula": "Rb4AmO4", "space_group": "C2/m", "property": "orbital make-up of the electronic states", "method": {"name": "r²SCAN, with Löwdin's projections of the states", "program": "our DFT code", "known_error": "In our tests on 61 crystals, our DFT code and VASP agreed within 0.05 eV on a centre and 1 point on a share nine times in ten, but another choice of orbitals often changes a share by 10 to 60% of itself, and typically moves a centre by 0.1 eV, or by 0.3 for an early metal's d and 0.7 for a metal's p."}, "notes": ["Our DFT code projects the states on free atoms' orbitals, made orthogonal by Löwdin's method, and our own script averages over energy, so counts and shares are approximate.", "A shell's centre is the mean energy of the middle 80% of its filled states, over all its element's atoms, and its marks are the means around their 10% and 90% points. Its count includes its share of the bonds, so a formally empty shell has one too.", "What a shell has below the lowest energy that is counted, as in the 2s bands of N, O and F, is left out, so its count can be short.", "Energies are from the Fermi level, and states are counted down to −12 eV, or −17 for Rb 4p. A shell may have gaps between its marks, so its centre is a mean and needn't be a level. Weight in a distant band can pull a mark far out, and the centre too.", "In reality the 5f states of Am are much changed by spin–orbit coupling and by correlation, which are left out, so their figures are only a rough guide.", "Densities of states are of both spins, and are converged to about 5%, except beside narrow peaks and in dips. Those at the Fermi level are averaged over about 0.1 eV, so beside a steep edge they take in its tail.", "The empty d shell of Rb isn't projected on, though those of Ca, Sr and Ba are. So the other atoms' figures take in part of that weight, and can read up to about a fifth higher than they would beside one of those three.", "The rest of the states lies in shells that aren't named, such as most elements' outer s, or in no orbital, as between the atoms. Most metals' empty p shells aren't projected on, so their neighbours' counts and shares take in part of that weight.", "The d shell of Am is wide enough to take in part of the neighbours' states, so its weight in the filled states and at the Fermi level can be too high.", "These states are calculated without spin–orbit coupling, which would split Rb 4p.", "The remaining notes are on the crystal's structure and ground state.", "Nearly all the compounds of Am from which the hull is built are copies of like elements' compounds, so a missing competing phase is likelier than usual.", "A partly filled 5f shell has several states in r²SCAN, and a calculation can end in one that is up to 0.1 eV per atom above the lowest, with another gap and another ranking of the magnetic orders. In our tests against measurement, r²SCAN bound trivalent americium too weakly, by about 0.8 eV for each Am atom, and tetravalent by 0.4. So it can make americium divalent where it really isn't.", "r²SCAN can give a metal moments that are too large, or that the real one lacks, and can choose the wrong order."], "caution": "The crystal's structure or ground state is in some doubt; see the notes after the results.", "structure": {"cell": {"a": 13.116, "b": 3.715, "c": 9.395, "beta": 121.31}, "sites": [["Rb", "4i", 0.206, 0, 0.8166], ["Rb", "4i", 0.3874, 0, 0.6021], ["Am", "2a", 0, 0, 0], ["O", "4i", 0.1633, 0, 0.2437], ["O", "4i", 0.4313, 0, 0.0809]], "relaxed_in": "r²SCAN", "starting_structure": "a guess, made by putting other elements into another crystal's structure, with its cell estimated from like compounds, by learned potentials and a fit to DFT's volumes"}, "values": {"filled_shells": {"Rb 4p": {"electrons_per_atom": 5.9, "centre_eV": -12.26, "lower_mark_eV": -12.8, "upper_mark_eV": -11.8}, "Am 6d": {"electrons_per_atom": 1.4, "centre_eV": -3.28, "lower_mark_eV": -3.8, "upper_mark_eV": -2.5}, "Am 5f": {"electrons_per_atom": 5.9, "centre_eV": -1.63, "lower_mark_eV": -3.0, "upper_mark_eV": -0.7}, "O 2p": {"electrons_per_atom": 5.0, "centre_eV": -2.72, "lower_mark_eV": -3.7, "upper_mark_eV": -1.8}}, "states_at_the_fermi_level_per_eV_per_atom": 0.037, "mean_states_per_eV_per_atom_in_ranges_from_the_fermi_level": {"−1.5 to 0 eV": 0.33, "−0.3 to 0 eV": 0.08, "0 to 0.3 eV": 0.13, "0 to 1.5 eV": 0.27}, "shares_at_the_fermi_level_percent": {"Am 5f": 37, "O 2p": 34, "the rest": 28}, "states_at_the_fermi_level_per_eV_per_atom_of_its_element": {"Am 6d": 0.001, "Am 5f": 0.13, "O 2p": 0.029}}, "ground_state": {"method": "r²SCAN", "program": "our DFT code", "energy_above_hull_meV_per_atom": 7, "magnetic_order": "ferromagnetic", "kind_of_order_is_decided_in_this_method": false}, "notes_on_the_results": {"notes": ["Within 1.5 eV of the Fermi level the density of states, per eV and atom and averaged over about 0.1 eV, is highest (0.99) at −1.05 eV. It stays above half of that from −1.18 to −0.88 eV. Within 1.5 eV of the Fermi level it is lowest (0.034) at +0.05 eV.", "The remaining notes are on the crystal's structure and ground state.", "The crystal lies 7 meV per atom above another structure of this formula, one built by analogy with a form of Rb₄PuO₄, in space group C2/m too but 35% larger in volume.", "The ground state's moments on americium are the spins alone, without the orbital moments that spin–orbit coupling brings. The real moments on americium, and their order, may be quite different, or they may vanish.", "The magnetic order is undecided, since the lowest states are too close to rank with confidence.", "r²SCAN puts the filled 5f levels of americium too high and the empty ones too low, which can close a gap, and then makes its magnetic order unreliable. Such salts are usually insulators, so the real crystal may well have a gap."]}, "run_times": {"this_property": ["Our DFT code, r²SCAN single point with density of states (9 atoms, 10×10×10 k-mesh, 19×19×19 k-mesh for the density of states, spin-polarised): 6.8 min on 16 vCPUs (Intel Xeon)."]}}